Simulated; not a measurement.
{"formula": "Sr4Bi3F17", "space_group": "P1", "property": "relaxed structure and formation energy", "method": {"name": "r²SCAN", "program": "dft", "known_error": "On oxides and halides in our tests, it missed measured formation enthalpies by 0.07 eV per atom and volumes by 1% on average. Its competing phases and elements may have used any of our builds. Put on one zero, their energies agreed within 0.13 meV per atom in nine of ten, but about one magnetic run in fifty ended in another state."}, "notes": ["A learned potential took the relaxation's first steps, and DFT finished it. No distortion of lower symmetry was looked for, except any that an order of spins or orbitals brings, so the crystal may be unstable against one.", "The values with spin–orbit coupling rest on a further run, with no atom moved. All the others leave it out. In our tests on four compounds of Pb, formation energies lay 0.12 eV per atom below measured enthalpies on average without the coupling, and 0.03 below with it.", "The hull is built from a list of measured and predicted phases of these elements, in the same method. Most of those were relaxed by a learned potential and then loosely by DFT, which in a few left the potential's cell as it was.", "Without spin–orbit coupling, which lowers free atoms of Tl, Pb, Bi and Po, the cohesive energy is too high.", "A label such as Sr1 counts that element's sites, in the structure's order.", "The formation energy is relative to fcc Sr (ferromagnetic in r²SCAN, unlike the real metal; the moments lower that metal by about 8 meV per Sr atom), rhombohedral Bi and F₂ molecules.", "Our list of phases has no other structure of this formula, so none was compared.", "Without spin–orbit coupling, the gap in r²SCAN of a compound of Pb, Bi or Po can be far wider than the real one, as it is in PbTe and Bi₂Te₃.", "With spin–orbit coupling a gap in r²SCAN is usually too narrow, so it needn't be nearer the real one than the gap without."], "caution": "Some of these results are doubtful; see the notes after them.", "structure": {"cell": {"a": 9.132, "b": 9.16, "c": 9.196, "alpha": 73.14, "beta": 73.11, "gamma": 73.37}, "sites": [["Sr", "1a", 0, 0, 0], ["Sr", "1a", 0.037, 0.6392, 0.7886], ["Sr", "1a", 0.2024, 0.9529, 0.3564], ["Sr", "1a", 0.2507, 0.5943, 0.1528], ["Sr", "1a", 0.3541, 0.2056, 0.9459], ["Sr", "1a", 0.4025, 0.8556, 0.7461], ["Sr", "1a", 0.5619, 0.164, 0.3181], ["Sr", "1a", 0.6062, 0.8034, 0.0972], ["Bi", "1a", 0.1214, 0.2823, 0.5968], ["Bi", "1a", 0.4547, 0.518, 0.5078], ["Bi", "1a", 0.6846, 0.4419, 0.8925], ["Bi", "1a", 0.7668, 0.0756, 0.6662], ["Bi", "1a", 0.8456, 0.7456, 0.4344], ["Bi", "1a", 0.9212, 0.3533, 0.2134], ["F", "1a", 0.0178, 0.0651, 0.7002], ["F", "1a", 0.0573, 0.5637, 0.5215], ["F", "1a", 0.0555, 0.8257, 0.257], ["F", "1a", 0.0958, 0.1494, 0.1238], ["F", "1a", 0.1137, 0.2509, 0.3522], ["F", "1a", 0.1391, 0.4411, 0.0287], ["F", "1a", 0.1657, 0.7585, 0.9145], ["F", "1a", 0.2288, 0.1116, 0.7997], ["F", "1a", 0.2592, 0.4149, 0.7127], ["F", "1a", 0.2799, 0.74, 0.5923], ["F", "1a", 0.305, 0.9023, 0.0463], ["F", "1a", 0.3272, 0.0605, 0.5087], ["F", "1a", 0.3374, 0.391, 0.3921], ["F", "1a", 0.3766, 0.6961, 0.298], ["F", "1a", 0.4416, 0.0402, 0.1879], ["F", "1a", 0.4623, 0.3607, 0.075], ["F", "1a", 0.5093, 0.651, 0.9736], ["F", "1a", 0.5063, 0.5343, 0.7397], ["F", "1a", 0.5467, 0.2412, 0.5927], ["F", "1a", 0.5549, 0.9789, 0.8398], ["F", "1a", 0.6181, 0.6925, 0.4083], ["F", "1a", 0.638, 0.4297, 0.298], ["F", "1a", 0.6417, 0.9412, 0.5392], ["F", "1a", 0.6633, 0.2001, 0.8665], ["F", "1a", 0.7617, 0.9227, 0.2134], ["F", "1a", 0.7678, 0.6544, 0.7141], ["F", "1a", 0.7901, 0.2387, 0.095], ["F", "1a", 0.8118, 0.56, 0.0147], ["F", "1a", 0.843, 0.1342, 0.385], ["F", "1a", 0.8438, 0.8749, 0.894], ["F", "1a", 0.8463, 0.3306, 0.5806], ["F", "1a", 0.9505, 0.5832, 0.2598], ["F", "1a", 0.9672, 0.3544, 0.8208], ["F", "1a", 0.9643, 0.8605, 0.5606]], "relaxed_in": "r²SCAN", "before_relaxation": {"source": "a guess, made by putting other elements into another crystal's structure, and relaxing or resizing it with learned potentials", "space_group": "P1", "cell": {"a": 9.144, "b": 9.176, "c": 9.21, "alpha": 73.11, "beta": 73.05, "gamma": 73.39}, "sites": [["Sr", "1a", 0, 0, 0], ["Sr", "1a", 0.0365, 0.6393, 0.788], ["Sr", "1a", 0.2048, 0.9511, 0.3531], ["Sr", "1a", 0.2523, 0.5956, 0.1498], ["Sr", "1a", 0.3543, 0.2079, 0.9437], ["Sr", "1a", 0.4017, 0.8574, 0.7445], ["Sr", "1a", 0.5619, 0.1641, 0.3176], ["Sr", "1a", 0.6054, 0.8051, 0.0939], ["Bi", "1a", 0.1208, 0.2801, 0.5966], ["Bi", "1a", 0.4543, 0.5181, 0.5058], ["Bi", "1a", 0.6837, 0.4422, 0.8914], ["Bi", "1a", 0.7667, 0.0746, 0.6664], ["Bi", "1a", 0.8463, 0.7456, 0.4329], ["Bi", "1a", 0.9223, 0.3515, 0.2132], ["F", "1a", 0.0163, 0.0645, 0.7046], ["F", "1a", 0.0543, 0.5617, 0.5251], ["F", "1a", 0.0568, 0.8233, 0.2559], ["F", "1a", 0.0957, 0.1494, 0.1224], ["F", "1a", 0.1112, 0.2433, 0.3558], ["F", "1a", 0.139, 0.4409, 0.028], ["F", "1a", 0.1652, 0.7589, 0.9131], ["F", "1a", 0.2302, 0.1132, 0.7979], ["F", "1a", 0.2591, 0.4168, 0.7103], ["F", "1a", 0.2837, 0.7403, 0.5898], ["F", "1a", 0.305, 0.9027, 0.0459], ["F", "1a", 0.3274, 0.0613, 0.508], ["F", "1a", 0.3357, 0.3914, 0.3906], ["F", "1a", 0.3802, 0.696, 0.295], ["F", "1a", 0.4425, 0.0422, 0.1855], ["F", "1a", 0.4624, 0.3632, 0.0725], ["F", "1a", 0.5092, 0.6526, 0.9685], ["F", "1a", 0.5105, 0.5316, 0.7346], ["F", "1a", 0.5472, 0.2437, 0.5931], ["F", "1a", 0.555, 0.9806, 0.8372], ["F", "1a", 0.6248, 0.6867, 0.4049], ["F", "1a", 0.6409, 0.4264, 0.2995], ["F", "1a", 0.6432, 0.9408, 0.5385], ["F", "1a", 0.6609, 0.2033, 0.8638], ["F", "1a", 0.7629, 0.9206, 0.2117], ["F", "1a", 0.767, 0.6539, 0.7109], ["F", "1a", 0.7879, 0.2391, 0.0942], ["F", "1a", 0.8116, 0.5589, 0.0156], ["F", "1a", 0.8417, 0.1331, 0.3846], ["F", "1a", 0.8418, 0.875, 0.8917], ["F", "1a", 0.8497, 0.3271, 0.5798], ["F", "1a", 0.9552, 0.5754, 0.266], ["F", "1a", 0.9654, 0.3508, 0.8219], ["F", "1a", 0.9649, 0.8616, 0.5604]]}}, "values": {"formation_energy_eV_per_atom": -3.443, "energy_above_hull_meV_per_atom": 0, "cohesive_energy_eV_per_atom": 4.65, "band_gap_eV": 5.44, "gap_is_direct": false, "least_direct_gap_eV": 5.46, "density_g_per_cm3": 6.29, "volume_Å3_per_atom": 14.31, "magnetic_order": "none", "formation_energy_with_spin_orbit_eV_per_atom": -3.366, "band_gap_with_spin_orbit_eV": 4.61, "least_direct_gap_with_spin_orbit_eV": 4.62, "dimensions_of_bonding": 3, "is_polar": true, "nearest_neighbours_Å": {"Bi–F": 2.27, "Sr–F": 2.45, "F–F": 2.63}, "neighbours": {"Sr1 and Sr5": "10 F (9 at 2.45 to 2.79 and 1 at 3.16 to 3.18 Å) [1 more F at 3.46 to 3.49 Å]", "Sr2 and Sr7": "10 F at 2.48 to 2.77 Å", "Sr3, Sr4, Sr6 and Sr8": "9 F at 2.47 to 2.86 Å [more F from 3.20 Å]", "Bi1 and Bi4": "9 F at 2.28 to 2.57 Å", "Bi2, Bi3, Bi5 and Bi6": "8 F at 2.27 to 2.44 Å", "F1, F2, F5, F18, F21, F22, F24, F26, F29 and F32": "2 Bi at 2.28 to 2.43 Å and 1 Sr at 2.61 to 2.83 Å", "F3, F4, F6, F8, F10, F12, F14, F16, F17, F20, F25 and F30": "1 Bi at 2.27 to 2.49 Å and 3 Sr at 2.45 to 2.65 Å", "F7 and F15": "4 Sr at 2.47 to 2.50 Å", "F9, F13, F23, F27, F28 and F34": "2 Bi at 2.37 to 2.57 Å and 2 Sr at 2.54 to 2.64 Å", "F11": "6 F (3 at 2.63, 2 at 2.64 and 1 at 2.65 Å) and 6 Sr at 2.76 to 2.86 Å", "F19 and F33": "2 Bi at 2.29 to 2.42 Å (129 to 137° apart) and 2 Sr (1 at 2.77 and 1 at 3.16 to 3.18 Å)", "F31": "2 Bi at 2.46 and 2.49 Å (108° apart)"}, "shortest_distances_of_other_pairs_Å": {"Sr–Sr": 3.84, "Sr–Bi": 3.87, "Bi–Bi": 3.92}, "lowest_mixture_of_other_formulas": [{"formula": "BiF3", "space_group": "Pnma", "share_of_atoms": 0.5, "formation_energy_eV_per_atom": -2.612, "structure_is_from": "the Materials Project"}, {"formula": "SrF2", "space_group": "Fm-3m", "share_of_atoms": 0.5, "formation_energy_eV_per_atom": -4.24, "structure_is_from": "the Materials Project"}], "energy_above_that_mixture_meV_per_atom": -17}, "notes_on_the_results": {"notes": ["Through its 9 to 10 F, each Sr shares faces with 0 to 4 Sr and 0 to 3 Bi, edges with 3 to 6 Sr and 3 to 4 Bi, and corners with 1 to 2 Sr and 0 to 1 Bi. Through their 9 F, Bi1 and Bi4 each share faces with 2 Sr, edges with 4 Sr and 2 Bi, and corners with 1 Sr and 3 Bi. Through their 8 F, Bi2 and Bi3 each share a face with 1 Sr, edges with 6 Sr and 1 Bi, and corners with 4 Bi. Through their 8 F, Bi5 and Bi6 each share a face with 1 Sr, edges with 5 Sr and 1 Bi, and corners with 1 Sr and 4 Bi.", "The relaxed crystal is itself among the listed phases, one built by analogy with a form of Ba₄Bi₃F₁₇.", "No moments survive from a start with parallel spins.", "The band gap is indirect, from the zone-boundary point k = (0.5, 0, 0) to the zone-boundary point k = (0.5, 0.5, 0.5). The least direct gap lies at the zone-boundary point k = (0.5, 0, 0). Here k is in the reciprocal axes of the conventional cell.", "Its band edges weren't searched for again with spin–orbit coupling, so its gap with that may be too wide."]}, "run_times": {"relaxation_and_ground_state": ["The learned potential PET-MAD, first guess at the structure, which DFT may not use (48 atoms): 14 s on 4 vCPUs (AMD EPYC).", "r²SCAN single point, 3 runs (48 atoms): from 18 s (12 k-points) to 67 s (4×4×4 k-mesh) on 16 vCPUs (AMD EPYC), summing to 2.2 min.", "r²SCAN relaxation (48 atoms, 3×3×3 k-mesh, 6 steps): 64 s on 16 vCPUs (AMD EPYC).", "r²SCAN single point with band energies, 2 runs (48 atoms, 3×3×3 k-mesh): 99 s (bands at 68 k-points) and 2.2 min (bands at 75 k-points) on 16 vCPUs (AMD EPYC).", "r²SCAN+SOC single point with band energies (48 atoms, 12 k-points, bands at 10 k-points): 99 s on 16 vCPUs (AMD EPYC).", "Together these used 2.3 vCPU-hours."]}}